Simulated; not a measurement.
{"formula": "LaAgAsF", "space_group": "P4/nmm", "property": "band gap", "method": {"name": "HSE06, without phonons or spin–orbit coupling, but for the values that name the coupling", "program": "dft", "known_error": "In our tests on 80 compounds of Cu or Ag, HSE06 missed the measured gap by 0.35 eV on average, and was usually too narrow."}, "notes": ["The change that spin–orbit coupling makes to the gap is from HSE06 made self-consistent with it."], "structure": {"origin_choice": 2, "cell": {"a": 4.114, "c": 9.073}, "sites": [["La", "2c", 0.25, 0.25, 0.3253], ["Ag", "2a", 0.75, 0.25, 0], ["As", "2c", 0.25, 0.25, 0.7982], ["F", "2b", 0.75, 0.25, 0.5]], "relaxed_in": "r²SCAN", "starting_structure": "a calculated one from the Alexandria database"}, "values": {"band_gap_eV": 0.4, "gap_type": "indirect", "valence_top_at": "Γ", "conduction_bottom_at": "Z", "least_direct_gap_eV": 0.48, "least_direct_gap_at": "Z", "band_gap_with_spin_orbit_eV": 0.3, "least_direct_gap_with_spin_orbit_eV": 0.37}, "ground_state": {"method": "r²SCAN", "program": "dft", "energy_above_hull_meV_per_atom": 15, "band_gap_eV": 0.28, "magnetic_order": "none"}, "run_times": {"this_property": ["HSE06 single point with band energies, 4 runs (8 atoms, 147 k-points): from 21 s (bands at 2 k-points) to 23 s (bands at 6 k-points) on 16 vCPUs (AMD EPYC), summing to 86 s.", "HSE06 single point (8 atoms, 147 k-points): 14 s on 16 vCPUs (AMD EPYC).", "r²SCAN+SOC single point with band energies (8 atoms, 72 k-points, with a search for the band edges over many further k-points): 12 s on 16 vCPUs (AMD EPYC).", "HSE06+SOC single point with band energies, 4 runs (8 atoms, 147 k-points): from 87 s (bands at 1 k-point) to 2.3 min (bands at 5 k-points) on 32 vCPUs (AMD EPYC), summing to 7.5 min.", "Together these used 4.5 vCPU-hours."]}}